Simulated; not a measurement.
{"series": "on bare rutile TiO₂(110): TiL₄ dissociates at its bond to L", "what_changes": "the ligand L", "about": "These values are gathered from the members' own records, and the series may have further members that aren't given here. A pair of members is compared in the methods that have both. The methods disagree on it if two put it in opposite orders, each by more than any stated margin, and it's otherwise too close to tell if one is within that margin. Signs are counted likewise. A percentage is null where the mean size is within the margin. Agreement between methods doesn't show that they're right.", "quantities": [{"quantity": "the reaction energy, in eV", "methods_and_checks": ["Plane-wave PAW DFT on slabs in the DFT code, with no zero-point terms. A learned potential proposed the structures, r²SCAN+rVV10 converged them, and any other method is a single point on those. This sort of step missed our check against measurements. Against 2 measured activation energies of water's and methanol's sticking on Si(001), with zero-point terms added, r²SCAN+rVV10 was off by 0.45 eV on average (123% of their mean size), and too low in each. On the same structures the error was 0.27 eV (74%) in HSE06-D3(BJ), 0.33 eV (92%) in rev-vdW-DF2, 0.15 eV (40%) in RPBE. An apparent activation energy of sticking is only a rough measure of the saddle's energy from the gas. No precursor was checked. RPBE has no dispersion term, so can put a state that dispersion binds, as it does a large adsorbed molecule, far too high. The methods' agreement is therefore also counted without it."], "members": [{"member": "Cl", "r²SCAN+rVV10": -2.67, "HSE06-D3(BJ)": -3.05, "rev-vdW-DF2": -2.23, "RPBE": -0.32, "ωB97M-V": -2.78}, {"member": "NMe₂", "note": "Its own record lists a doubt. In RPBE another of its products lies lower. A deeper minimum, in which a bond had already parted, isn't counted.", "r²SCAN+rVV10": -3.46, "HSE06-D3(BJ)": -3.68, "rev-vdW-DF2": -2.86, "RPBE": 0.59}], "agreement": {"margin": 0.03, "all methods but RPBE": {"on_each_member's_sign": {"agree": 2, "disagree": 0}, "on_each_pair's_order": {"agree": 1, "disagree": 0}}, "all methods": {"on_each_member's_sign": {"agree": 1, "disagree": 1}, "on_each_pair's_order": {"agree": 0, "disagree": 1}}, "HSE06-D3(BJ) against r²SCAN+rVV10": {"on_each_member's_sign": {"agree": 2, "disagree": 0}, "on_each_pair's_order": {"agree": 1, "disagree": 0}, "mean_difference": -0.3, "mean_absolute_difference_as_percent_of_the_mean_size": 9.8, "mean_absolute_difference_in_changes_between_members_as_percent_of_their_mean_size": 20.3}, "rev-vdW-DF2 against r²SCAN+rVV10": {"on_each_member's_sign": {"agree": 2, "disagree": 0}, "on_each_pair's_order": {"agree": 1, "disagree": 0}, "mean_difference": 0.52, "mean_absolute_difference_as_percent_of_the_mean_size": 17.0, "mean_absolute_difference_in_changes_between_members_as_percent_of_their_mean_size": 20.3}, "RPBE against r²SCAN+rVV10": {"on_each_member's_sign": {"agree": 1, "disagree": 1}, "on_each_pair's_order": {"agree": 0, "disagree": 1}, "mean_difference": 3.2, "mean_absolute_difference_as_percent_of_the_mean_size": 104.4, "mean_absolute_difference_in_changes_between_members_as_percent_of_their_mean_size": 215.2}}}]}